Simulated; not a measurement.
{"formula": "MgCdTeSe", "space_group": "R3m", "property": "dielectric response", "method": {"name": "r²SCAN perturbation theory for the field, and r²SCAN+rVV10 finite displacements for the vibrations, at 0 K", "program": "dft", "known_error": "In our tests against measurements, in r²SCAN, electronic permittivities of main-group and closed-shell compounds were typically 4% too high (65 crystals), and static ones under 20 were 4% off (85, mostly measured at room temperature)."}, "notes": ["In our tests on crystals that have gaps under 1.5 eV and no Pb or Bi, the electronic permittivity was up to 40% off.", "The indices and the reflectance, at normal incidence, hold well below the gap and above the vibrations, and the polarisability is by Clausius and Mossotti's relation. A single permittivity is a mean over directions, and the single index and the reflectance follow from the mean electronic permittivity. The principal indices are listed lowest first, and the birefringence is their spread.", "Tensors have x along a and y in the plane of a and b, and a Born tensor is that of the atom at its site's listed position, with a row for each direction of the field.", "The listed frequencies are harmonic, at Γ and transverse, with each degenerate set given once. Stability away from Γ wasn't calculated.", "The static permittivity is for a cell that keeps its shape, so it leaves out any part from a piezoelectric strain.", "The values leave out spin–orbit coupling.", "The remaining notes are on the crystal's structure and ground state.", "The gap in r²SCAN+rVV10 is typically 20 to 30% too narrow, by our tests.", "With spin–orbit coupling a gap in r²SCAN+rVV10 is usually too narrow, so it needn't be nearer the real one than the gap without."], "caution": "Some of these results are doubtful; see the notes after them.", "structure": {"cell": {"a": 4.409, "c": 21.656}, "sites": [["Mg", "3a", 0, 0, 0], ["Cd", "3a", 0, 0, 0.4864], ["Te", "3a", 0, 0, 0.8709], ["Se", "3a", 0, 0, 0.364]], "relaxed_in": "r²SCAN+rVV10", "starting_structure": "a calculated one from the Alexandria database"}, "values": {"static_permittivity": 8.51, "electronic_permittivity": 5.75, "ionic_permittivity": 2.76, "refractive_index": 2.4, "principal_refractive_indices": [2.374, 2.409, 2.409], "birefringence": 0.035, "reflectance_below_the_gap": 0.169, "electronic_polarisability_Å3_per_formula_unit": 17.8, "static_permittivity_tensor": [[8.49, 0, 0], [0, 8.49, 0], [0, 0, 8.54]], "electronic_permittivity_tensor": [[5.8, 0, 0], [0, 5.8, 0], [0, 0, 5.63]], "born_charges_e": [{"site": "Mg", "mean": 2.01, "tensor": [[1.93, 0, 0], [0, 1.93, 0], [0, 0, 2.16]]}, {"site": "Cd", "mean": 2.06, "tensor": [[2.1, 0, 0], [0, 2.1, 0], [0, 0, 1.97]]}, {"site": "Te", "mean": -1.99, "tensor": [[-2.02, 0, 0], [0, -2.02, 0], [0, 0, -1.94]]}, {"site": "Se", "mean": -2.07, "tensor": [[-2.01, 0, 0], [0, -2.01, 0], [0, 0, -2.19]]}], "infrared_active_frequencies_cm-1": [39, 131, 151, 173, 244, 248], "permittivity_that_each_adds": [0.07, 0.06, 0.82, 0.42, 0.49, 0.9], "other_optical_frequencies_cm-1": [], "highest_polar_longitudinal_frequency_cm-1": 279}, "ground_state": {"method": "r²SCAN+rVV10", "program": "dft", "energy_above_hull_meV_per_atom": 72, "magnetic_order": "none"}, "notes_on_the_results": {"notes": ["The least direct gap is only 1.50 eV in r²SCAN+rVV10, whose gaps are usually too narrow, so the electronic permittivity and the figures that grow with it may be too large. In our tests r²SCAN's ε∞ was 7% above measurement in GaAs, but 29% in Cu₂O, whose band edge has d states.", "Of the 2.76 that the ions add to the mean permittivity, 0.90 comes from the vibration at 248 cm⁻¹ (kinetic energy 76% Mg and 24% Se), 0.82 from that at 151 cm⁻¹ (50% Cd and 50% Te) and 0.49 from that at 244 cm⁻¹ (91% Mg). The polar vibrations' mean frequency, weighted by what each adds and taken over inverse squares, is 188 cm⁻¹. That leaves out those under 131 cm⁻¹, which together add only 0.07.", "The lowest optical vibration's kinetic energy is 53% Se, 17% Cd, 17% Mg and 13% Te, and the highest one's 76% Mg and 24% Se."]}, "run_times": {"this_property": ["r²SCAN+rVV10 finite-difference Γ-point phonons with their ground state (4 atoms, 196 k-points): 22 s on 16 vCPUs (AMD EPYC).", "r²SCAN DFPT permittivity and Born charges with their ground state (4 atoms, 196 k-points, further k-points of its own for the field's response): 46 s on 4 vCPUs (AMD EPYC).", "Together these used 8.9 vCPU-minutes."]}}